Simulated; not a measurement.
{"property": "migration barrier of a dopant or an impurity", "host": "ZnTe", "host_structure": "zinc-blende", "guest": "Sn", "defect": "interstitial Sn", "charge": 0, "unpaired_electrons": 0, "choice_of_charge": "A rough first look in r²SCAN tried the charges +4, +2 and 0, and set aside +4, for which it had no lowest form that held its carriers. This one was taken as the lowest of the rest over part of the gap. It needn't be the stable one at a given Fermi level.", "definition": "The highest point of the lowest path that was found on which the guest can travel without end in at least one direction, counted from the defect's lowest form (a form is a relaxed local minimum), at a fixed charge and spin. As for diffusion in equilibrium, the path needn't pass through that form, though a guest that starts there has to get out of it first. The guest may take a host atom's site while that atom stays beside it (within 3.3 Å for the lowest form, unless the path has a lower one, and about 4.7 Å on the way, or 0.3 Å more in the larger cell). It leaves out the energy to form the defect, and any trapping at others.", "method": "Plane-wave PAW DFT in our DFT code, on the host's r²SCAN lattice, with the supercell fixed and all atoms free. Forms were relaxed from many starts and joined by climbing-image elastic bands, in r²SCAN at 420 eV, in 64 sites with 2×2×2 k-points. The search then went on from its low forms and hops in 128 sites with one mean-value k-point. In all it took 95 relaxations and 70 bands in r²SCAN. r²SCAN's barrier is from single points on the deciding structures, at 520 eV with 2×2×2 k-points. HSE06's adds to each of those the change from r²SCAN to HSE06 in the 64-site cell, where both relaxed the forms and the bands. HSE06 had no search of its own. The barrier has no spin polarisation. Single points at 420 eV, with the searches' k-points, then tested the lowest form and the highest saddle against r²SCAN's triplet and, if that lay under 2.5 eV above, against a start with opposite spins. Warnings about magnetism can come from those. There is no zero-point, thermal, spin–orbit or added dispersion term.", "known_errors": "Against measured barriers of interstitials, r²SCAN missed 13 in covalent semiconductors, mostly silicon, by 0.11 eV on average (at worst 0.75 too low); 5 of H, Li and He in TiO₂, SnO₂ and In₂O₃ by 0.42 eV on average (at worst 1.15 too low); and 10 loosely measured ones, most in nitrides, by 0.43 eV on average (at worst 1.15 too low). HSE06 did about as well. None was of a halogen or in HfO₂, ZrO₂ or Al₂O₃, and a measured barrier can include trapping or be along a harder direction. The search can miss a lower form or path. A second one, with other random starts and twice the effort, moved 3 of 97 barriers by over 0.1 eV. VASP, on the same structures, came within 0.02 eV of 18 r²SCAN barriers of closed-shell defects in hosts with a gap, on average, and 0.11 at worst.", "migration_barrier_eV": {"r2SCAN": 0.35, "HSE06": 0.42}, "r2SCAN_barrier_is_for_travel": "in all three dimensions", "directions": {"about": "These are r²SCAN's as relaxed, and those by extent count from form A. Directions and planes are in the conventional cell, and stand for their equivalents, which together may span more dimensions than one path does. All but the lowest had a lighter search, and so are upper bounds.", "r2SCAN_barriers_by_extent_of_travel_eV": {"in all three dimensions": 0.35}}, "path": {"about": "Structures and energies here are r²SCAN's as relaxed, before the final single points, and energies count from form A. A letter stands for all of a form's copies by symmetry, and a hop may be taken either way. Up to five of the lowest forms are listed, with those on the path. Other atoms than those named may lie well off their sites.", "forms": {"A": {"r2SCAN_energy_eV": 0.0, "is": "Sn between the sites. Nearest to the guest are 1 Zn at 2.46 Å and 3 Te at 3.01 to 3.03 Å."}, "B": {"r2SCAN_energy_eV": 0.05, "is": "Sn 0.4 Å from a site of Zn, with a displaced Zn atom 2.6 Å from it. Nearest to the guest are 1 Zn at 2.62 Å and 4 Te at 3.01 to 3.15 Å."}, "C": {"r2SCAN_energy_eV": 0.1, "is": "Sn between the sites. Nearest to the guest are 1 Zn at 2.46 Å and 2 Te at 2.90 to 2.95 Å."}, "D": {"r2SCAN_energy_eV": 0.2, "is": "Sn between the sites, with a displaced Te atom 2.7 Å from it. Nearest to the guest are 2 Zn at 2.49 to 2.55 Å and 1 Te at 2.69 Å."}, "E": {"r2SCAN_energy_eV": 0.45, "is": "Sn between the sites. Nearest to the guest are 1 Zn at 2.50 Å and 2 Te at 2.86 to 2.99 Å."}}, "hops": [{"hop": 1, "between": ["A", "B"], "largest_moves": "Zn by 2.8 Å and Sn by 1.9 Å", "r2SCAN_energies_along_it_eV": [0.03, 0.0, 0.1, 0.19, 0.22, 0.24, 0.13, 0.07, 0.08]}, {"hop": 2, "between": ["A", "A"], "largest_moves": "Sn by 1.8 Å", "r2SCAN_energies_along_it_eV": [0.03, 0.07, 0.18, 0.19, 0.2, 0.35, 0.18, 0.21, 0.16, 0.03, 0.0], "is_the_highest": true}], "a_sequence_of_hops_that_repeats": [1, 1, 2], "at_the_highest_saddle": "Nearest to the guest are 2 Zn at 2.51 Å and 1 Te at 2.66 Å."}, "r2SCAN_as_relaxed_by_sites_in_the_supercell_eV": {"64": 0.37, "128": 0.34, "64, for the larger cell's form and saddle": 0.37}, "structures": {"about": "The cells are the host's r²SCAN ones. The atoms are those within 4.5 Å of the guest, in Å from it, as r²SCAN relaxed them. The saddle needn't lie beside the lowest form.", "space_group": "F-43m (216)", "conventional_cell_ang": [[6.114, 0.0, 0.0], [0.0, 6.114, 0.0], [0.0, 0.0, 6.114]], "supercell_ang": [[0.0, 12.227, 12.227], [12.227, 0.0, 12.227], [12.227, 12.227, 0.0]], "lowest_form": ["Sn 0.00 0.00 0.00", "Zn 1.35 -1.46 1.44", "Te 2.77 0.85 -0.82", "Te -0.77 1.03 2.75", "Te -0.80 -2.74 -1.03", "Zn -2.13 -0.83 -2.29", "Zn -2.12 2.31 0.88", "Zn 1.05 2.26 -2.23", "Te -3.60 0.70 -0.67", "Te -0.51 0.69 -3.74", "Te -0.50 3.76 -0.66"], "highest_saddle": ["Sn 0.00 0.00 0.00", "Zn -0.56 1.73 -1.73", "Zn -0.56 -1.73 1.73", "Te 2.66 0.00 0.00", "Te -1.98 3.16 0.01", "Te -1.98 -3.16 0.00", "Te -1.99 0.00 -3.17", "Te -1.99 0.00 3.17", "Zn 3.04 -1.82 -1.82", "Zn 3.04 1.82 1.82", "Zn -3.42 -1.54 -1.54", "Zn -3.42 1.55 1.55", "Te 1.13 -3.07 -3.07", "Te 1.13 3.07 3.07", "Te 1.22 3.06 -3.06", "Te 1.22 -3.06 3.06"]}, "warnings_in_any_run_including_those_set_aside": {"cutoff_below_recommended": "The cutoff of 420 eV is below the recommended 500 eV.", "barrier_in_doubt": "The path is highest at an end point, so it has no barrier, to the accuracy of force_tolerance.", "neb_end_point": "The first end point has a residual force of 0.0953 eV/Å, so the barrier from this end point is underestimated.", "lost_moment": "An atom or the cell lost its initial magnetic moment."}, "run_times": ["a first look at one charge, with several r²SCAN relaxations side by side, in our DFT code (65 atoms): 1,610 s on 16 vCPUs (AMD EPYC).", "a stretch of the search, which is many r²SCAN relaxations and elastic bands, in our DFT code, 8 runs (65 to 129 atoms): 2,792 to 6,816 s each on 16 vCPUs (AMD EPYC).", "r²SCAN single point, in our DFT code, 2 runs (65 atoms): 82 to 118 s each on 16 vCPUs (AMD EPYC).", "r²SCAN single point, at the higher cutoff and on the finer mesh, in our DFT code, 7 runs (129 atoms): 206 to 295 s each on 16 vCPUs (AMD EPYC).", "relaxations in r²SCAN and then in HSE06, in our DFT code, 3 runs (65 atoms): 344 to 401 s each on 16 vCPUs (AMD EPYC).", "elastic bands in r²SCAN and then in HSE06, with their ends' relaxations, in our DFT code, 4 runs (65 atoms): 1,010 to 2,878 s each on 32 vCPUs (AMD EPYC, Intel Xeon).", "HSE06 single point, in our DFT code (65 atoms): 285 s on 16 vCPUs (AMD EPYC).", "r²SCAN single points that test a closed shell against spin-polarised states, in our DFT code (129 atoms): 492 s on 16 vCPUs (AMD EPYC).", "r²SCAN and HSE06 single points that test a closed shell against spin-polarised states, in our DFT code, 2 runs (65 atoms): 1,745 to 2,223 s each on 16 vCPUs (AMD EPYC)."]}